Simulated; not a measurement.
{"formula": "V4Cr3Ru2", "space_group": "P-3m1", "property": "magnetic ground state among collinear orders", "method": {"name": "r²SCAN", "program": "dft", "known_error": "On metals of V to Ni other than oxides and halides in our tests, it told rightly whether a magnet has a net moment or is an antiferromagnet in 82 of 96, made strong magnets' net moments 14% too large on average, and gave moments to 13 of 22 that have no magnetic order. Its competing phases and elements may have used any of our builds. Put on one zero, their energies agreed within 0.13 meV per atom in nine of ten, but about one magnetic run in fifty ended in another state."}, "notes": ["The moments are spins alone, and a site's is that within a sphere whose radius is about 0.4 of its atom's shortest bond.", "A label such as V1 counts that element's sites, in the structure's order.", "r²SCAN puts the magnetic metals Cr, Fe and Co too low in energy beside many of their compounds, so one that has been made can seem unstable, most of all where that element is among its competing phases.", "Plain r²SCAN's moments in the antiferromagnetic metals that we tested were about right where the measured ones are large, but 1 to 2 μB too high where those are about 2 μB or less. Plain r²SCAN also gives moments, small or large, to many metals that have no magnetic order."], "caution": "Some of these results are doubtful; see the notes after them.", "structure": {"cell": {"a": 4.197, "c": 7.783}, "sites": [["V", "2c", 0, 0, 0.3343], ["V", "2d", "1/3", "2/3", 0.1098], ["Cr", "1a", 0, 0, 0], ["Cr", "2d", "1/3", "2/3", 0.4432], ["Ru", "2d", "1/3", "2/3", 0.7811]], "relaxed_in": "r²SCAN", "starting_structure": "a calculated one from the Alexandria database"}, "values": {"magnetic_order": "antiferromagnetic", "kind_of_order_is_decided_in_this_method": true, "net_moment_μB_per_formula_unit": 0.0, "site_moments_μB": {"V1": [1.25, -1.25], "V2": [1.13, -1.13], "Cr1": [1.93, -1.93], "Cr2": [2.23, -2.23], "Ru": [0.54, -0.54]}, "list_of_orders": [{"order": "the ground state's order (spins opposed in all of the Cr2–V1 pairs at 2.57 Å, all of the V1–V1 pairs at 2.58 Å and all of the Cr2–V2 pairs at 2.59 Å)", "energy_meV_per_magnetic_atom": -106}, {"order": "spins opposed in all of the Cr2–V1 pairs at 2.57 Å, all of the V1–V1 pairs at 2.58 Å and half of the Cr2–V2 pairs at 2.59 Å (0.3 to 1.1 μB on V)", "energy_meV_per_magnetic_atom": -38}, {"order": "spins opposed in all of the Cr2–V1 pairs at 2.57 Å, all of the V1–V1 pairs at 2.58 Å and half of the Cr2–V2 pairs at 2.59 Å (0.4 to 1.1 μB on V)", "energy_meV_per_magnetic_atom": -38}, {"order": "Cr opposed to V (spins opposed in all of the Cr2–V1 pairs at 2.57 Å, none of the V1–V1 pairs at 2.58 Å and all of the Cr2–V2 pairs at 2.59 Å) (0.6 μB on V and 0.5 to 1.3 μB on Cr)", "energy_meV_per_magnetic_atom": 0}]}, "ground_state": {"method": "r²SCAN", "program": "dft", "energy_above_hull_meV_per_atom": 49}, "notes_on_the_results": {"notes": ["By their coarse meshes of k-points, the list's energies can be several meV off.", "Spins are opposed in all of the Cr2–V1 pairs at 2.57 Å and in all of the Cr1–V2 pairs at 2.57 Å.", "This is the lowest state found from 25 collinear starts. The list's distances and energies, per V or Cr atom, are from rougher runs with fewer k-points, on one structure close to the final one. With the two compared states relaxed and with the full k-points, this state lies 79 meV per V or Cr atom below the state without moments."]}}